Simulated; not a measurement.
{"formula": "NiWO4", "space_group": "P2/c", "property": "relaxed structure and ground state", "method": {"name": "MS2", "program": "VASP 6.6.1", "in_general": "The crystal is relaxed with density functional theory in VASP, a plane-wave PAW code, using MS2, a meta-GGA functional, with spin. DFT starts from a learned potential's guess (PET-MAD or PET-OMat) where that lies near the starting structure, and from the starting structure too where the guess goes far. A few collinear magnetic orders are tried wherever a moment survives, and the relaxation keeps the starting symmetry unless such an order lowers it. All this is at 0 K, for perfectly ordered crystals, without zero-point energy, spin–orbit coupling, a Hubbard U or long-range dispersion forces. VASP gives the energies, forces and stresses, and our own optimiser moves the atoms and the cell, with the stress corrected for the finite cutoff. In our tests, runs on one structure settled in states up to 0.17 eV per atom apart, and volumes were up to 8% too small."}, "structure": {"cell": {"a": 4.576, "b": 5.65, "c": 4.895, "beta": 89.93}, "sites": [["Ni", "2e", 0, 0.1564, 0.25], ["W", "2f", 0.5, 0.6787, 0.25], ["O", "4g", 0.2403, 0.1216, 0.5951], ["O", "4g", 0.2784, 0.3918, 0.0699]], "relaxed_in": "MS2", "starting_structure": "a measured one from the Crystallography Open Database", "before_relaxation": {"space_group": "P2/c", "cell": {"a": 4.599, "b": 5.661, "c": 4.907, "beta": 90.03}, "sites": [["Ni", "2e", 0, 0.1616, 0.25], ["W", "2f", 0.5, 0.6786, 0.25], ["O", "4g", 0.2356, 0.1228, 0.6047], ["O", "4g", 0.2759, 0.3895, 0.0796]]}}, "values": {"volume_Å3_per_atom": 10.55, "density_g_per_cm3": 8.04, "formation_energy_eV_per_atom": -1.845, "band_gap_eV": 2.13, "least_direct_gap_eV": 2.32, "magnetic_order": "antiferromagnetic", "net_spin_moment_μB_per_formula_unit": 0.0, "largest_atomic_spin_moment_μB": 1.61}, "measured": ["Measured at an unlisted temperature: a = 4.599 Å, b = 5.661 Å, c = 4.907 Å and β = 90.03° (Weitzel, Zeitschrift für Kristallographie 144, 238, 1976; COD 8103678). The relaxed volume is 0.9% smaller. In the measured cell, the relaxed fractional coordinates put every atom within 0.06 Å of its measured place."], "notes_on_the_results": {"notes": ["Relaxed NiWO₄: space group P2/c, 12 atoms in the primitive cell, 10.55 Å³ per atom, 8.04 g/cm³", "Neighbours: Ni has 6 O (2 at 2.03, 2 at 2.04 and 2 at 2.06 Å) [NiO₆ octahedron, angles 81 to 99°]. W has 6 O (2 at 1.81, 2 at 1.91 and 2 at 2.11 Å) [WO₆ octahedron, uneven bonds, angles 76 to 103°]. O1 has 1 W at 1.81 Å and 2 Ni at 2.03 and 2.06 Å. O2 has 2 W at 1.91 and 2.11 Å and 1 Ni at 2.04 Å. The shortest Ni–Ni distance is 3.02 Å, W–W 3.17 Å and Ni–W 3.48 Å.", "Formation energy: −1.845 eV per atom, from ferromagnetic fcc Ni (space group Fm-3m), bcc W (space group Im-3m) and O₂ molecules.", "Magnetism: antiferromagnetic, with no net moment. Spins are parallel out to 3.02 Å, and opposed in half of the Ni–Ni pairs at 4.58 Å and in none at 4.90 Å. The spins form alternating (100) layers, 4.6 Å apart. The moments within atomic spheres, whose radii are about 0.4 of each atom's shortest bond and so grow with it, are Ni ±1.61, O1 ±0.05 μB.", "This is the lowest state found from 19 collinear starts. On one structure close to the final one, rougher runs with fewer k-points give the states these energies in meV per Ni, by the share of Ni–Ni pairs that are opposed: this order (none at 3.02 Å, half at 4.58 Å and all at 5.48 Å), −22; none at 3.02 Å, all at 4.58 Å and all at 5.48 Å, −16.4; all at 3.02 Å, half at 4.58 Å and none at 5.48 Å, −10.4; none at 3.02 Å, half at 4.58 Å and none at 5.48 Å, −10.2; parallel, 0. With each relaxed and with the full k-points, this state lies 19.7 meV per Ni below parallel spins. The list leaves out further states, from −8.0 up.", "Band gap (MS2): 2.13 eV, indirect. The least direct gap is 2.32 eV. That is in the zone of the magnetic cell, which is twice as large as the crystal's primitive cell and folds its bands."]}, "run_times": {"this_calculation": ["VASP, MS2 single point, 14 runs (12 atoms, light settings): from 5.5 min (108 k-points) to 28 min (108 k-points, spin-polarised) on 4 vCPUs, summing to 4.3 h.", "VASP, MS2 single point, 15 runs: from 4.3 min (12 atoms, 360 k-points) to 88 min (12 atoms, 192 k-points, spin-polarised) on 16 vCPUs, summing to 6.8 h.", "The learned potential PET-OMat, finite-difference Hessian to precondition DFT's relaxation, 8 runs: from 9 s (12 atoms) to 10 s (24 atoms) on 4 vCPUs, summing to 75 s.", "VASP, MS2 relaxation, 7 runs: from 7.8 min (12 atoms, 160 k-points, 4 steps) to 82 min (24 atoms, 24 k-points, spin-polarised, 6 steps) on 16 vCPUs, summing to 3.6 h.", "VASP, MS2 relaxation (24 atoms, 72 k-points, spin-polarised, 3 steps): 25 min on 32 vCPUs (Intel Xeon).", "VASP, MS2 single point with band energies (24 atoms, 72 k-points, bands at 140 k-points, spin-polarised): 87 min on 16 vCPUs (AMD EPYC).", "Together these used 222 vCPU-hours."]}}